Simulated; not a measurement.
{"material": "amorphous Sn₅₉Al₂₂W₁₉ oxide", "nominal_atomic_percent": {"Al": 7.14, "O": 67.53, "Sn": 19.16, "W": 6.17}, "how_its_cells_were_made": "The learned potential PET-MAD-S 1.6 cooled 6 melts of about 99 atoms (starting temperature 3100 to 3800 K) at 69 to 83 K/ps, with its pressure corrected to DFT's, to 45% of their starting temperature, and then to 300 K in a few ps. VASP, in r²SCAN+rVV10 without spin, then relaxed each glass's atoms and volume at 0 K. Springs kept the hot anions from pairing. So fast a quench leaves more disorder than a real glass has, and the composition may really crystallise or unmix.", "cell": "Number 6 of 6. One cell's values scatter about the glass's.", "atoms_in_the_cell": {"Al": 6, "O": 65, "Sn": 19, "W": 6}, "structure": {"method": "A learned potential's quench, last relaxed in r²SCAN+rVV10 by our DFT code.", "cubic_cell_side_angstrom": 10.703, "positions_angstrom": {"Al": [[9.6, 8.35, 7.68], [9.63, 8.64, 1.43], [0.47, 1.44, 4.94], [8.44, 5.71, 5.89], [9.93, 4.45, 1.02], [3.14, 3.34, 5.95]], "O": [[8.04, 4.54, 1.2], [3.06, 0.91, 3.47], [9.07, 6.72, 7.3], [5.65, 0.55, 2.55], [7.32, 2.17, 6.57], [3.85, 4.64, 0.08], [9.07, 9.59, 2.83], [5.91, 5.89, 3.34], [0.34, 2.88, 8.33], [7.92, 8.97, 7.94], [0.77, 0.89, 6.82], [8.49, 6.99, 4.5], [8.61, 8.96, 10.66], [9.52, 1.99, 5.47], [0.08, 8.45, 8.87], [9.08, 4.35, 7.01], [7.98, 0.8, 0.48], [6.41, 8.51, 2.49], [2.42, 2.73, 9.64], [8.47, 7.15, 1.65], [5.03, 2.82, 9.05], [1.01, 7.73, 3.82], [1.06, 4.6, 0.86], [1.14, 0.37, 9.65], [7.12, 6.65, 9.34], [5.02, 0.67, 5.75], [3.75, 9.39, 1.81], [2.07, 5.98, 9.13], [0.41, 7.68, 1.0], [4.84, 8.81, 7.59], [9.13, 0.7, 8.47], [6.76, 5.84, 6.58], [8.43, 1.96, 2.93], [0.06, 10.12, 1.1], [9.95, 5.13, 9.97], [4.94, 3.7, 6.55], [2.98, 6.77, 1.65], [7.88, 3.36, 9.14], [4.22, 6.15, 5.84], [10.01, 5.31, 2.58], [3.03, 8.59, 10.03], [7.86, 4.49, 4.62], [3.87, 3.72, 4.34], [4.43, 6.49, 8.5], [0.54, 10.43, 4.38], [3.19, 2.12, 7.25], [0.46, 1.92, 3.08], [2.54, 9.72, 5.89], [7.52, 0.09, 4.68], [2.3, 4.62, 6.93], [1.71, 2.64, 5.14], [5.29, 6.89, 0.75], [6.39, 8.52, 5.55], [3.07, 10.68, 8.2], [1.81, 4.92, 3.52], [3.22, 2.38, 1.55], [3.87, 8.29, 4.27], [1.87, 7.4, 6.59], [6.1, 9.23, 10.15], [6.02, 0.48, 8.59], [5.78, 2.88, 0.88], [4.14, 0.77, 0.04], [6.21, 2.67, 4.24], [9.78, 2.69, 0.67], [10.29, 8.8, 6.13]], "Sn": [[7.75, 10.4, 9.44], [6.44, 7.59, 7.51], [4.46, 9.98, 9.34], [8.03, 5.66, 2.95], [4.55, 9.51, 5.67], [5.4, 1.87, 7.26], [9.15, 2.4, 7.53], [7.03, 7.78, 0.43], [8.45, 5.29, 8.69], [1.11, 4.29, 9.57], [1.13, 6.25, 2.32], [3.59, 6.61, 10.39], [4.62, 7.56, 2.63], [7.68, 8.83, 4.02], [5.62, 4.64, 4.92], [2.26, 3.04, 3.22], [9.85, 1.01, 1.84], [1.09, 9.16, 10.31], [7.69, 2.75, 0.36]], "W": [[1.1, 8.92, 5.16], [7.72, 1.84, 4.62], [3.06, 6.22, 7.17], [1.78, 1.33, 8.22], [4.03, 0.45, 2.04], [4.21, 2.91, 10.62]]}}, "density": {"method": "The volume that VASP's r²SCAN+rVV10 gave after the learned potential's quench.", "known_error": "It was 4% from the measured density (root mean square) in 45 oxide glasses and dense films.", "g_per_cm3": 6.18}, "thermal_conductivity": {"method": "Calculated by the harmonic theory of Allen and Feldman, in r²SCAN+rVV10 without spin, by our plane-wave PAW DFT code. That relaxed the cell's atoms again at its volume, to 0.003 eV/Å, and found its force constants by perturbation theory, at 500 eV and Γ. They were interpolated to 4×4×4 wavevectors, with the long-ranged forces of the Born charges. A mode's diffusivity sums its couplings to the others by the heat flux, and we gave that sum's delta function a Gaussian's standard deviation of 1.2 meV, which is four spacings of the lower half of the modes. The modes have Bose–Einstein statistics, and the structure is frozen at every temperature. Anharmonicity, the long free paths of sound waves, any electrons' heat and a film's interfaces are left out.", "known_error": "It usually reads low, and it failed its check on films. For about 55 bulk oxide glasses at room temperature, it gave a median 0.8 of the measured value, and 0.65 to 1.1 for eight in ten. About a quarter of those were measured as diffusivities, which we multiplied by our own heat capacities. For 19 oxide and nitride films the median was 0.8 too, but that range was 0.5 to 1.6, and it predicted the changes between one laboratory's films no better than assuming none. In–Zn and In–Ga–Zn oxides read 0.45 to 0.75, and no oxide of Hf or Zr could be checked. Other temperatures are nearly unchecked, and the cold values can be much lower still, as Si₃N₄'s was at 100 K.", "at_300_k_w_per_m_k": 0.711, "along_x_y_and_z_at_300_k_w_per_m_k": [0.697, 0.749, 0.688], "by_temperature_w_per_m_k": {"100 K": 0.381, "150 K": 0.51, "200 K": 0.6, "250 K": 0.665, "300 K": 0.711, "400 K": 0.772, "500 K": 0.806, "600 K": 0.827}}, "dielectric_response": {"method": "Perturbation theory in r²SCAN+rVV10 by our DFT code, on a shifted 2×2×2 mesh, with the ions' part from the harmonic modes at Γ. One soft mode can dominate that part in a cell.", "known_error": "These weren't themselves checked against measurements. In 356 oxide cells both constants were a median 2% above those of a method in VASP, whose static constant erred by about 25% against measured oxides. That one was 1.6 to 1.8 times too high for five of nine films with much La or Zr, and only 0.4 to 0.6 of the four highest measured constants, those of Nb₂O₅, SrTa₂O₆, LaLuO₃ and a bismuth borate.", "electronic_dielectric_constant": 4.0, "static_dielectric_constant": 13.5, "mean_born_charges_e": {"Al": 3.06, "O": -2.03, "Sn": 4.28, "W": 5.43}}, "run_times": ["r²SCAN+rVV10 relaxation, perturbation theory with a field and Allen–Feldman sums in our DFT code (96 atoms): 496 s on 16 vCPUs (AMD EPYC)."]}